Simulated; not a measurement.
{"formula": "SnGe2O6", "space_group": "C2/c", "property": "quasiparticle band gap", "method": {"name": "G₀W₀ from r²SCAN, without phonons or spin–orbit coupling, but for the values that name the coupling", "program": "dft", "known_error": "In our tests on 25 oxides such as SnO₂, CaO and LaAlO₃, G₀W₀ from r²SCAN missed 12 measured band gaps by 0.4 eV on average, either way, and lay 0.3 above 13 edges of absorption."}, "notes": ["For the gap with spin–orbit coupling, each band edge is moved as the coupling moves it in r²SCAN.", "Excitons absorb light below this gap: by some tens of meV in a covalent semiconductor, by up to several tenths of an eV in an oxide, and by 1 to 4 eV where molecular ions or separate groups, such as NO₂⁻ or VO₄³⁻, hold them.", "The DFT code gives the quasiparticle levels, and our own scripts extrapolate them in plane waves and k-points and interpolate them onto a denser mesh of k-points.", "Coordinates of k are in the reciprocal axes of the conventional cell."], "values": {"band_gap_eV": 5.16, "gap_type": "indirect", "valence_top_at": "zone-boundary point k = (1, 0, 0)", "conduction_bottom_at": "Γ", "least_direct_gap_eV": 5.31, "least_direct_gap_at": "Γ", "numerical_error_eV": 0.07, "quasiparticle_weight_at_valence_top": 0.78, "quasiparticle_weight_at_conduction_bottom": 0.84, "gap_between_the_same_states_in_r²SCAN_eV": 3.06, "gap_between_the_same_states_with_bare_exchange_eV": 12.9, "band_gap_with_spin_orbit_eV": 5.16, "least_direct_gap_with_spin_orbit_eV": 5.31}, "structure": {"cell": {"a": 9.994, "b": 9.06, "c": 5.605, "beta": 109.53}, "sites": [["Sn", "4e", 0, 0.1014, 0.25], ["Ge", "8f", 0.1979, 0.4127, 0.2429], ["O", "8f", 0.1125, 0.07, 0.6367], ["O", "8f", 0.1306, 0.4908, 0.4617], ["O", "8f", 0.1507, 0.2291, 0.2036]], "relaxed_in": "r²SCAN", "starting_structure": "a calculated one from the Materials Project"}, "ground_state": {"method": "r²SCAN", "program": "dft", "energy_above_hull_meV_per_atom": 78, "band_gap_eV": 3.06, "band_gap_with_spin_orbit_eV": 3.06, "magnetic_order": "none"}, "notes_on_the_results": {"notes": ["On 32 k-points, with the screening and the empty bands cut off at 100 eV, G₀W₀'s gap is an unconverged 4.86 eV. Extrapolating the mesh, from 16 and 32 points, changes that by −0.01 eV. Extrapolating the basis, by runs with harder PAW files and cutoffs of up to 260 eV on a coarser mesh, and by a remainder that is fitted to higher cutoffs in small cells, changes it by +0.31 eV. The numerical error is about ±0.07 eV, mostly from the basis.", "Spin–orbit coupling changes r²SCAN's gap by under 0.02 eV."]}, "run_times": {"this_property": ["G₀W₀@r²SCAN quasiparticle energies with their ground state, 4 runs (18 atoms): from 12 s (2 k-points, 621 bands, 100 eV screening cutoff) to 50 s (2 k-points, 1,237 bands, 165 eV screening cutoff) on 4 vCPUs (AMD EPYC), summing to 2.3 min.", "G₀W₀@r²SCAN quasiparticle energies with their ground state, 2 runs (18 atoms): 30 s (32 k-points, 621 bands, 100 eV screening cutoff) and 36 s (2 k-points, 2,363 bands, 260 eV screening cutoff) on 16 vCPUs (AMD EPYC).", "r²SCAN single point with band energies (18 atoms, 36 k-points, bands at 11 k-points): 8 s on 4 vCPUs (Intel Xeon 6975P-C).", "r²SCAN+SOC single point with band energies (18 atoms, 36 k-points, with a search for the band edges over many further k-points): 16 s on 16 vCPUs (AMD EPYC).", "Together these used 31 vCPU-minutes."]}}